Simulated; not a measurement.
{"formula": "AgBiO2", "space_group": "P2_1/m", "property": "band gap under pressure", "method": {"name": "r²SCAN+rVV10, from cells of slightly less and more volume with the shape and atoms relaxed, at 0 K", "program": "dft", "known_error": "In our tests of r²SCAN on nine mostly stiff crystals without moments, the gap's dE/d ln V was on average 1.0 eV from the measured one and its dE/dP 7 meV per GPa, though a soft crystal's error per GPa can be many times that."}, "notes": ["Its molecules, chains or layers are only weakly bound to one another, so the modulus, and any slope per GPa, is rough.", "The slopes leave out spin–orbit coupling, which can change them.", "The remaining notes are on the crystal's structure and ground state.", "r²SCAN+rVV10 puts Cu's and Ag's filled d levels too high, so such a compound's gap is typically 0.8 to 1.5 eV too narrow, and can close.", "With spin–orbit coupling a gap in r²SCAN+rVV10 is usually too narrow, so it needn't be nearer the real one than the gap without."], "caution": "Some of these results are doubtful; see the notes after them.", "structure": {"cell": {"a": 5.816, "b": 3.49, "c": 6.735, "beta": 101.22}, "sites": [["Ag", "2e", 0.1952, 0.25, 0.092], ["Bi", "2e", 0.7326, 0.25, 0.3838], ["O", "2e", 0.0933, 0.25, 0.3735], ["O", "2e", 0.3113, 0.25, 0.8201]], "relaxed_in": "r²SCAN+rVV10", "starting_structure": "a calculated one from the Alexandria database"}, "values": {"gap_slope_with_pressure_meV_per_GPa": null, "gap_slope_with_log_volume_eV": null, "least_direct_gap_slope_with_log_volume_eV": 1.18, "hydrostatic_bulk_modulus_GPa": 42.3}, "ground_state": {"method": "r²SCAN+rVV10", "program": "dft", "energy_above_hull_meV_per_atom": 48, "band_gap_eV": 1.9, "band_gap_with_spin_orbit_eV": 1.72, "magnetic_order": "none"}, "notes_on_the_results": {"notes": ["With 2% less and more volume (steps of 0.02 in ln V), and the shape and atoms relaxed, the pressure changes by +0.94 and −0.75 GPa, which is a bulk modulus of 42.3 GPa. Each 1% of volume changes a by 0.68%, b by 0.14% and c by 0.17%, and the angles too.", "The r²SCAN+rVV10 gap changes by −27 meV when squeezed and by +16 meV when stretched. Those make no single slope, as the top of the valence bands moves to another k-point when stretched. The squeezed side alone gives a dE/d ln V of 1.37 eV and the stretched side 0.80, and neither counts as a result.", "The least direct gap changes by −20 meV when squeezed and by +27 meV when stretched, so its dE/d ln V is 1.18 eV and its dE/dP is −27.8 meV per GPa.", "The remaining notes are on the crystal's structure and ground state.", "Another structure of this formula, one from the Materials Project in space group P2_1/m too but with its atoms arranged differently, lies 22 meV per atom below the crystal."]}, "run_times": {"this_property": ["r²SCAN+rVV10 relaxation in a fixed cell, 9 runs (8 atoms, 280 k-points): from 11 s (2 steps) to 19 s (6 steps) on 16 vCPUs (AMD EPYC), summing to 2.1 min.", "r²SCAN+rVV10 single point with band energies, 3 runs (8 atoms, 72 k-points, bands at 81 k-points): 12 to 15 s each on 4 vCPUs (AMD EPYC), summing to 40 s.", "Together these used 37 vCPU-minutes."]}}